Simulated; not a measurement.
{"step": "RuF5* + Zn* → RuF4* + ZnF*", "covered_by": "Zn*, 16 in the cell, or 15.7 a nm²", "face": "Ru(0001)", "about": "Part of a network of reactions for the thermal atomic layer deposition of Ru on itself. The slab was cut from the crystal at rev-vdW-DF2's lattice (a = 2.711, c = 4.276 Å), and is 6.4 Å thick, with its lowest 50% of atoms held. In rev-vdW-DF2's tests of this slab with Cl, CO and an adatom, a finer k-mesh than the energies' moved an energy of adsorption by up to 0.01 eV (0.5%), a wider cell (where the site was the same) by 0.01 eV (0.6%), and more held layers by 0.07 eV (3.3%), where the percentages are of those energies' mean size.", "method": "Plane-wave PAW DFT in our DFT code. rev-vdW-DF2 made the structures and vibrations, from starts that learned potentials proposed, and r²SCAN+rVV10, optB88-vdW and RPBE are single points on those structures. optB88-vdW is close kin to rev-vdW-DF2, so their agreement shows little. RPBE has no dispersion, so it binds large fragments too weakly, to the slab and to each other. A star marks what is adsorbed. Energies are electronic, with no zero-point energy unless they say so. PET-MAD ran with D3 dispersion. The slab is Ru64, with its lowest 32 atoms held, in a cell of 1.02 nm² by 25 Å, with a dipole correction. Its k-mesh is 2×2 shifted for structures and 3×3 shifted for energies, which are extrapolated from a Gaussian smearing of 0.2 eV. Each energy had a search for lower electronic states. rev-vdW-DF2's also tested for a magnet, and the other methods have spin only where it found one. In a bond or a structure the slab's atoms are marked (s) and the layer's (l), and z is from the slab's highest atom under the layer alone. Atoms count as bonded within 1.22 times the sum of their covalent radii plus 0.1 Å, and hollows of different stacking aren't told apart. Wavenumbers are with the slab held still, so by the reduced mass the stretch of a bond to one of its atoms is too low, by up to about half where that atom is much the lighter. The layer is held still too, so the stretch of a heavy atom's bond to one of its light atoms can be several times too low. The layer serves as the surface. Its atoms stay near their places in the lowest arrangement found in which all touch the slab, and none of the slab's moves by over about 1.8 Å. Each energy is taken against that layer alone. Whatever the equation names is added to the whole layer. Whether such a layer would form, or last at a process's temperature, isn't tested here. Each reactant and product is at its lowest found, in a cell of its own with the whole layer.", "the_layer_alone_in_rev-vdW-DF2": {"copies_by_their_bonds": {"Zn to 3 Ru": 16}, "contacts_of_bonding_length_between_copies": {"Zn–Zn": 48}}, "search": "The learned potential PET-MAD began 36 scans and 80 guesses with the bonds half made, and refined the lowest. DFT tried 2 of its lowest paths, and a lower one may exist. Moves between sites are taken to be faster than the step.", "known_errors": ["Against 15 barriers of small molecules on Ru, Rh, Ir and NiAl, derived from measurements (three are those of functionals that match molecular beams, one of them RPBE), the mean absolute error was 0.41 eV (46% of the mean size) in rev-vdW-DF2, 0.50 (55%) in r²SCAN+rVV10, 0.35 (39%) in optB88-vdW and 0.16 (18%) in RPBE. On average rev-vdW-DF2 put the 7 from the gas 0.56 eV (77%) too low, the 5 splittings on the surface 0.29 eV (31%) too low and the 3 recombinations 0.28 eV (22%) too high. In rev-vdW-DF2, 29 differences between them of over 0.2 eV (0.87 on average) were 58% off, and 86% had the right sign. So rev-vdW-DF2 missed our pass mark (0.2 eV and 25%, with differences under 50% off and 85% right in sign). RPBE met it. Trends between faces are barely tested. No measured case had a halogen, a precursor or a large ligand, or was on Mo or a silicide.", "In all 26 whole reactions that were checked against tabulated enthalpies (of metal halides, carbonyls and RuO₄), all four methods put the way from the gaseous precursor to the film too far uphill, by a mean 1.6 to 1.9 eV a molecule (47% to 57% of the mean size). Their spread doesn't show this error, and how it's shared among the steps is unknown.", "That check is of clean faces. Among spectators only two values were checked, water's binding among O on Ru and CO's barrier to burning among O on Rh (with 0.44 of a layer, against the measured 0.5), and the mean absolute error was 0.18 eV (20% of the mean size) in rev-vdW-DF2, 0.33 (37%) in r²SCAN+rVV10, 0.18 (21%) in optB88-vdW and 0.27 (30%) in RPBE. These are too few for a pass.", "A lower arrangement may exist. A fragment that is no step's reactant has seldom had such a start.", "Of 161 random states and tops on covered faces, a search twice as long from another seed found one lower by over 0.1 eV for 29 (18%), by 1.12 eV at most, and only a higher one for 25. It found one for 1 of the 2 that had none.", "In 14 random cases with no spin in the narrower cells, VASP's r²SCAN+rVV10 gave the saddles' heights over their two ends within 0.008 eV of this program's on average (1.0% of their mean size), and 0.04 eV at worst."], "outcome": "On the lowest proposed path DFT found no saddle, and its start relaxed straight to the products. The top is no stationary point: DFT relaxed it with its reacting coordinates held where PET-MAD's path was highest, and with springs on any other bond within the adsorbate that was about to part. Its distances from the slab were held too, as a first relaxation slid away from that point or was otherwise unsound.", "top_above_the_reactants_eV": {"covered": {"rev-vdW-DF2": 0.08, "r²SCAN+rVV10": -0.16, "optB88-vdW": 0.02, "RPBE": 0.3, "range": "0.46 eV, 329% of their mean size (0.24 eV without RPBE)"}, "clean": {"rev-vdW-DF2": 0.11, "r²SCAN+rVV10": 0.06, "optB88-vdW": 0.06, "RPBE": 0.03}}, "rates": {"about": "By transition-state theory, at kT/h over the highest in free energy of the top and the two sides, with no tunnelling, diffusion or count of equivalent paths. Where two fragments meet, a constant is per site, and is to be multiplied by both coverages. The adsorbate's atoms vibrate harmonically on a rigid slab, with imaginary modes and those under 50 cm⁻¹ raised to that, which understates the entropy of what is loosely bound. They leave out the layer's own vibrations and the entropy of its arrangements. The products apart have no energy here, so no rise to them is counted.", "°C": [200, 300, 400], "forward": {"rev-vdW-DF2_zero_point_change_to_the_top_eV": -0.01, "rev-vdW-DF2_prefactor_over_the_top_at_300_°C_per_s": "1.8e+12", "log10_rate_constant_per_s": {"rev-vdW-DF2": [11.5, 11.6, 11.7], "r²SCAN+rVV10": [13.0, 13.1, 13.1], "optB88-vdW": [12.1, 12.1, 12.1], "RPBE": [9.1, 9.7, 10.0], "range": [3.9, 3.4, 3.1], "range_without_RPBE": [1.5, 1.5, 1.4]}}}, "in_rev-vdW-DF2": {"apart": {"RuF5*": "Ru to 1 Zn; F to 1 Zn (×4)", "Zn*": "Zn to 3 Zn"}, "along_the_path": {"top": {"eV_against_the_top_on_the_structures_mesh": 0.0, "parting_Ru1–F5_Å": 2.13, "forming_F5–Zn7_Å": 3.07, "bonded": "Ru to 3 Zn; F to 2 Zn; F to 1 Zn (×4); Zn to 3 Zn"}, "after": {"eV_against_the_top_on_the_structures_mesh": -1.25, "parting_Ru1–F5_Å": 4.14, "forming_F5–Zn7_Å": 1.98, "bonded": "Ru to 3 Zn; F to 1 Zn (×4); Zn to 2 Zn"}}, "at_the_top": {"bonds_to_the_slab_Å": {"Ru1–Zn(l)": [2.32, 3.01, 3.06], "F2–Zn(l)": [2.05, 2.23], "F3–Zn(l)": [1.98], "F4–Zn(l)": [1.98], "F5–Zn(l)": [2.1], "F6–Zn(l)": [2.0], "Zn7–Zn(l)": [2.52, 2.56, 2.97]}, "own_bonds_Å": {"Ru1–F2": 2.3, "Ru1–F3": 2.02, "Ru1–F4": 2.15, "Ru1–F5": 2.13, "Ru1–F6": 2.03}, "bader_charge_e": -2.09, "bader_charges_e": {"Ru1": 1.09, "F2": -0.71, "F3": -0.65, "F4": -0.68, "F5": -0.69, "F6": -0.66, "Zn7": 0.21}, "work_function_eV": {"the_layer_alone": 4.74, "with_it": 5.05}, "moment_of_the_cell_μB": 1.23, "wavenumbers_cm-1": "114i 44i 18i 35 50 65 107 110 186 216 224 254 279 289 293 307 308 325 333 375 424", "structure_Å": "Ru1 0.00 0.00 4.15; F2 1.88 -1.26 3.78; F3 -2.01 -0.21 4.24; F4 -0.41 -2.10 4.05; F5 1.78 1.16 4.05; F6 -0.59 1.94 4.20; Zn7 1.69 4.22 4.24; Zn(l) -1.01 2.17 2.25; Zn(l) -2.35 -0.25 2.28; Zn(l) 0.29 -0.17 1.86; Zn(l) 1.77 -2.61 2.25; Zn(l) 3.14 -0.24 2.25; Zn(l) -0.97 -2.64 2.22; Zn(l) 1.79 2.10 2.16; Zn(l) 0.31 4.51 2.15; Zn(l) 3.19 4.43 2.17"}}, "notes": ["The equation's Zn* is a further atom on the whole layer, which is often bound more weakly than the layer's own, and its coverage isn't the layer's. Handing the same piece to the layer's own atoms is another step, the plain splitting.", "Where a top lies below the reactants or the products, the barrier is only the rise to the higher of those."], "doubts": ["Some of these results are doubtful; see the notes after them."], "notes_on_the_results": {"doubts": ["In rev-vdW-DF2 3 of 5 starts of RuF5* didn't stay as they were. The lowest of those became RuF4* + F*, 0.92 eV below the given state, which may be short-lived.", "On PET-MAD 14 of 112 starts of RuF5* broke up, so it may split as it lands. Its state is only the lowest that stayed whole.", "On the clean face, the new bond has already formed in the minimum before the top. DFT didn't follow the way there, so the barrier may be too low."]}, "run_times": ["a search for a fragment's layers with the learned potential PET-MAD (82 atoms): 614 s on 16 vCPUs (AMD EPYC).", "anneals by molecular dynamics, and relaxations with a learned potential, and not DFT (80 atoms): 106 s on one shared H100.", "relaxations with a learned potential, and not DFT (80 atoms): 1 s on one shared H100.", "rev-vdW-DF2 relaxation of a slab in our DFT code, 3 runs (80 atoms): 33 to 185 s each on 16 vCPUs (AMD EPYC, Intel Xeon).", "rev-vdW-DF2 single point on a slab in our DFT code, with a search for lower electronic states, 4 runs (80 to 87 atoms): 26 to 571 s each on 16 vCPUs (AMD EPYC, Intel Xeon).", "a search for a fragment's poses with the learned potential PET-MAD (86 atoms): 1,324 s on 16 vCPUs (Intel Xeon).", "a search for a step's saddles with the learned potential PET-MAD (87 atoms): 3,756 s on 16 vCPUs (Intel Xeon).", "rev-vdW-DF2 search for a saddle and its ends in our DFT code, with the learned potential PET-MAD choosing the steps, 2 runs (87 atoms): 4,551 to 6,047 s each on 16 vCPUs (Intel Xeon).", "r²SCAN+rVV10 single point on a slab in our DFT code, with a search for lower electronic states, 2 runs (80 to 87 atoms): 198 to 1,451 s each on 16 vCPUs (Intel Xeon).", "optB88-vdW single point on a slab in our DFT code, with a search for lower electronic states, 2 runs (80 to 87 atoms): 58 to 2,050 s each on 16 vCPUs (AMD EPYC, Intel Xeon).", "RPBE single point on a slab in our DFT code, with a search for lower electronic states, 2 runs (80 to 87 atoms): 85 to 245 s each on 16 vCPUs (AMD EPYC, Intel Xeon).", "rev-vdW-DF2 relaxation of a held top in our DFT code, with the learned potential PET-MAD choosing the steps, 2 runs (87 atoms): 290 to 315 s each on 16 vCPUs (AMD EPYC).", "rev-vdW-DF2 force constants of an adsorbate by finite differences in our DFT code, 2 runs (87 atoms): 1,017 to 1,056 s each on 16 vCPUs (Intel Xeon)."]}